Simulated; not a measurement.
{"formula": "Ba2Ag2ZnO2Se2", "space_group": "Cmce", "property": "lattice thermal conductivity", "of": {"temperature_K": 300}, "method": {"name": "harmonic phonons by finite displacements in r²SCAN", "program": "Our DFT code for the forces and phonopy 4.13 for the interpolation, with our own scripts for the force constants and sums", "known_error": "In our tests of r²SCAN, 11 of 136 crystals with a measured structure had an imaginary mode, and in 7 crystals whose lowest mode was at 20i to 73i cm⁻¹, VASP's lay within 9 cm⁻¹ of it."}, "notes": ["The remaining notes are on the crystal's structure and ground state.", "r²SCAN puts Cu's and Ag's filled d levels too high, so such a compound's gap is typically 0.6 to 1.1 eV too narrow, and can close."], "caution": "Some of these results are doubtful; see the notes after them.", "structure": {"cell": {"a": 20.159, "b": 6.063, "c": 6.063}, "sites": [["Ag", "8e", 0.25, 0.2476, 0.25], ["Ba", "8d", 0.4131, 0, 0], ["Zn", "4a", 0, 0, 0], ["O", "8f", 0, 0.2156, 0.2156], ["Se", "8d", 0.163, 0, 0]], "relaxed_in": "r²SCAN", "starting_structure": "a calculated one from the Materials Project"}, "values": {"conductivity_W_per_m_K": null}, "ground_state": {"method": "r²SCAN", "program": "our DFT code", "energy_above_hull_meV_per_atom": 21, "magnetic_order": "none"}, "notes_on_the_results": {"notes": ["No conductivity was calculated, since the Boltzmann equation needs every phonon to be real.", "There are imaginary modes at 2 of the 6 wavevectors that were calculated. The lowest calculated mode is 37i cm⁻¹ at Γ. It has 58% of its kinetic energy on Zn and 32% on Ba, and moves the atoms mostly along b. Zn moves furthest. So the crystal would distort at 0 K, unless zero-point motion prevents it. Heat can make such a structure stable, which harmonic phonons can't show."]}, "run_times": {"this_property": ["Our DFT code, r²SCAN single point (18 atoms, 96 k-points): 52 s on 4 vCPUs (AMD EPYC).", "Our DFT code, r²SCAN single point, 75 runs: from 17 s (18 atoms, 96 k-points) to 66 s (36 atoms, 48 k-points) on 16 vCPUs, summing to 53 min.", "Our DFT code, r²SCAN DFPT permittivity and Born charges with their ground state (18 atoms, 48 k-points, further k-points of its own for the field's response): 38 s on 16 vCPUs (AMD EPYC).", "phonopy, phonon spectrum and thermal properties from given force constants (18 atoms): 4 s on 4 vCPUs (Intel Xeon).", "phonopy, phonon density of states from given force constants (18 atoms): 2 s on 4 vCPUs (Intel Xeon).", "Together these used 14 vCPU-hours."]}}